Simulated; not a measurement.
{"formula": "Ca2YRuO6", "space_group": "Pc", "property": "band gap", "method": {"name": "HSE06, without phonons or spin–orbit coupling", "program": "dft", "known_error": "In our one test on a magnet of a 4d or 5d metal HSE06's gap was about 2 eV wider than the measured one, and in 44 magnetic insulators of 3d metals it missed by 0.7 eV on average."}, "notes": ["Whether the gap is direct is judged in the zone of the magnetic cell, which is twice as large as the crystal's primitive cell and folds its bands.", "Excitations within a partly filled d shell can absorb light far below this gap.", "The remaining notes are on the crystal's structure and ground state.", "r²SCAN can choose the wrong magnetic order, or give one to a crystal that really has none."], "caution": "The crystal's structure or ground state is in some doubt; see the notes after the results.", "structure": {"cell": {"a": 5.469, "b": 5.807, "c": 9.655, "beta": 124.6}, "sites": [["Ca", "2a", 0, 0.1899, 0], ["Ca", "2a", 0.2642, 0.2419, 0.746], ["Y", "2a", 0.5301, 0.318, 0.4901], ["Ru", "2a", 0.7632, 0.2495, 0.2459], ["O", "2a", 0.1267, 0.1922, 0.4729], ["O", "2a", 0.4179, 0.3137, 0.0184], ["O", "2a", 0.5272, 0.0804, 0.3049], ["O", "2a", 0.662, 0.4758, 0.8226], ["O", "2a", 0.8441, 0.0392, 0.6699], ["O", "2a", 0.9942, 0.4343, 0.1924]], "relaxed_in": "r²SCAN", "starting_structure": "a guess, made by putting other elements into another crystal's structure, and relaxing or resizing it with learned potentials"}, "values": {"band_gap_eV": 2.89, "gap_type": "indirect", "least_direct_gap_eV": 2.94}, "ground_state": {"method": "r²SCAN", "program": "dft", "energy_above_hull_meV_per_atom": 13, "band_gap_eV": 1.57, "magnetic_order": "antiferromagnetic"}, "notes_on_the_results": {"notes": ["The remaining notes are on the crystal's structure and ground state.", "The ground state leaves out spin–orbit coupling, which is strong on Ru, and can change or remove the moments, and with them the order and any gap."]}, "run_times": {"this_property": ["HSE06 single point with band energies (40 atoms, 16 k-points, bands at 5 k-points, spin-polarised): 91 s on 32 vCPUs (AMD EPYC)."]}}